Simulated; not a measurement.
{"formula": "ZnNiPt2O6", "space_group": "Cmmm", "property": "electric field gradients and quadrupole couplings", "method": {"name": "r²SCAN+U (U = 2.4 eV on Ni)", "program": "our DFT code", "known_error": "In our tests on 74 crystals, none a known magnet or with a U, 83 quadrupole couplings lay typically 10% from the measured ones, but small ones can be far off, and in four salts with nearly degenerate d orbitals Fe's Mössbauer splittings were mostly 1.6 to 3 times too large."}, "notes": ["The gradients are for atoms at rest. Vzz is the tensor's principal value of largest size. A coupling is the size of eQVzz/h, for the isotope's tabulated quadrupole moment Q (Stone, IAEA, INDC(NDS)-0833, 2021). A site's number counts its element's sites in the structure's order.", "Spin–orbit coupling is left out, which can move the gradients at and beside Pt. In our tests it moved some heavy elements' by next to nothing, and Bi's in Bi₂Se₃ by over half.", "The gradient at Ni is less sure than the known error says. In our repeats of gradients over 0.3 × 10²¹ V/m² that passed our other checks, our DFT code's and VASP's sizes differed by over a quarter at 17 of 48 sites of Ni and 12 of 44 of Ir, against 4% of all others.", "The remaining notes are on the crystal's structure and ground state.", "In a compound of low-spin Fe, Co or Ni without moments, the gap in r²SCAN+U can be too wide as well as too narrow."], "caution": "Some of these results are doubtful; see the notes after them.", "structure": {"cell": {"a": 6.932, "b": 9.758, "c": 3.136}, "sites": [["Zn", "2a", 0, 0, 0], ["Ni", "2b", 0.5, 0, 0], ["Pt", "4f", 0.25, 0.25, 0.5], ["O", "4j", 0, 0.1448, 0.5], ["O", "8p", 0.1971, 0.3739, 0]], "relaxed_in": "r²SCAN+U (U = 2.4 eV on Ni)", "starting_structure": "a calculated one, made by putting other elements into a structure from the Materials Project or the Crystallography Open Database and relaxing it with the learned potential PET-OMat"}, "values": {"sites": {"Zn": {"Vzz_1e21_V_per_m2": 7.35, "asymmetry": 0.16, "Vzz_axis": "along a", "isotope": "67Zn", "quadrupole_coupling_size_MHz": 21.7, "highest_NQR_line_MHz": 6.47}, "Ni": {"Vzz_1e21_V_per_m2": -18.2, "asymmetry": 0.02, "isotope": "61Ni", "quadrupole_coupling_size_MHz": 71.2, "highest_NQR_line_MHz": 35.6}, "Pt": {"Vzz_1e21_V_per_m2": null}, "O1": {"Vzz_1e21_V_per_m2": -11.7, "asymmetry": 0.55, "isotope": "17O", "quadrupole_coupling_size_MHz": 7.24, "highest_NQR_line_MHz": 2.06}, "O2": {"Vzz_1e21_V_per_m2": -12.3, "asymmetry": 0.31, "isotope": "17O", "quadrupole_coupling_size_MHz": 7.62, "highest_NQR_line_MHz": 2.24}}}, "ground_state": {"method": "r²SCAN+U", "program": "our DFT code", "energy_above_hull_meV_per_atom": 51, "magnetic_order": "none"}, "notes_on_the_results": {"notes": ["In 10²¹ V/m², Vzz comes out as +12.5 (asymmetry 0.86) at Pt. That isn't given as a value, since it's what is left of large parts that cancel, on which our codes have disagreed.", "Where the asymmetry is near 1, Vzz's sign and axis say little."]}, "run_times": {"this_property": ["Our DFT code, r²SCAN+U single point with electric field gradients (10 atoms, 384 k-points): 20 s on 4 vCPUs (AMD EPYC)."]}}